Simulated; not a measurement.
{"formula": "YMnO3", "space_group": "Pnma", "property": "lattice thermal conductivity", "of": {"temperature_K": 300}, "method": {"name": "the phonons' Boltzmann equation with three-phonon, four-phonon and isotope scattering but none by spins, and wave-like tunnelling between branches, on forces from r²SCAN+U", "program": "The DFT code, phono3py 4.13 and FourPhonon 1.3, with our own scripts for the force constants", "known_error": "In our test of r²SCAN near 300 K on 44 crystals that are bonded in three dimensions, it lay typically 13% above single crystals' measured values and 50% above polycrystals', and one in ten was off by a factor of 2. None of those was a metal or a magnet, or held hydrogen."}, "notes": ["The crystal is taken as perfectly ordered, and any mixing of its elements on one kind of site, as in a solid solution, would usually lower the conductivity, and greatly if their masses differ widely.", "The conductivity is a mean over directions, for the perfect lattice as it is at 0 K, whether or not that survives to this temperature.", "The force constants were fitted to the forces in 70 randomly displaced supercells, with Born charges found by perturbation theory with PBEsol+U, on the crystal as relaxed in that, with a U of 3.9 eV on Mn.", "The forces are those of the ferromagnetic state that was calculated, at 0 K. Heat that the spins carry is left out, and so is their scattering of phonons. That scattering would lower the lattice's part, above all where the spins are disordered. In our test at 300 K, MnF₂, MnO and MnTe, and NiO and Fe₂O₃ with a U, came out at 0.7 to 1.4 times their measured conductivities, but Cr₂O₃ at 3.4 times.", "The strongest bonds set the cubic forces' share, which says little of a loosely held atom.", "The carriers' medians are weighted by the heat that each mode carries, and that of the free path needn't be the product of the other two. These medians follow whichever modes still carry the heat, so more scattering can raise them.", "Branches are counted from the lowest at each wavevector.", "The phonons' mesh has 315 wavevectors, and a listed mode's share of the heat is that of all its equivalent wavevectors together. The modes nearest Γ also stand for the longer waves that the mesh misses, so their shares, and those of the lowest frequencies, depend on the mesh.", "Tunnelling between branches is in the conductivity, and is left out of the shares of the heat and of the medians.", "The grains' walls are taken to scatter every phonon. The values by axis within one grain have the bulk crystal's tunnelling.", "An element's sites are numbered in the order in which the structure lists them.", "The heat capacity and the diffusivity too are the vibrations' alone.", "Wavevectors q are in the reciprocal axes of the conventional cell.", "The remaining notes are on the crystal's structure and ground state.", "A real form can lie above another if it is made at high pressure or temperature. DFT can also misrank two forms, as r²SCAN puts rutile above anatase, and hcp Co above bcc.", "In our tests on oxides, the gap in r²SCAN with a U missed measured ones by 0.5 eV on average, and was about as often too wide as too narrow.", "r²SCAN+U can choose the wrong magnetic order, or give one to a crystal that really has none."], "structure": {"cell": {"a": 5.834, "b": 7.388, "c": 5.279}, "sites": [["Y", "4c", 0.0831, 0.25, 0.4822], ["Mn", "4a", 0, 0, 0], ["O", "4c", 0.4602, 0.25, 0.6146], ["O", "8d", 0.1731, 0.5544, 0.7017]], "relaxed_in": "r²SCAN+U (U = 1.7 eV on Mn)", "starting_structure": "a calculated one from the Materials Project"}, "values": {"conductivity_W_per_m_K": 5.8, "conductivity_by_axis_W_per_m_K": {"a": 5.0, "b": 6.6, "c": 5.9}, "isotopically_pure_conductivity_W_per_m_K": 5.8, "conductivity_in_100_nm_grains_W_per_m_K": 4.3, "conductivity_by_axis_within_one_100_nm_grain_W_per_m_K": {"a": 3.6, "b": 5.2, "c": 4.1}, "frequency_below_which_heat_is_carried_in_100_nm_grains_cm-1": {"50%": 97, "90%": 402}, "percent_of_heat_by_the_lowest_three_branches_in_100_nm_grains": 56, "lattice_thermal_diffusivity_mm2_per_s": 2.0, "isochoric_heat_capacity_MJ_per_m3_K": 2.87, "heat_carriers": {"median_free_path_nm": 26, "median_speed_km_per_s": 3.4, "median_lifetime_ps": 6.5, "percent_of_heat_capacity_that_carries_half_the_heat": 0.79}, "frequency_below_which_heat_is_carried_cm-1": {"50%": 80, "90%": 356}, "percent_of_heat_by_frequency_cm-1": {"0 to 50": 27, "50 to 100": 38, "100 to 150": 11, "150 to 200": 6, "200 to 250": 4, "250 to 300": 3, "300 to 350": 2, "350 to 400": 3, "400 to 450": 2, "450 to 500": 2, "over 500": 3}, "percent_of_heat_by_branch": {"1": 20, "2": 23, "3": 24, "4": 2, "5": 2, "6": 2, "7 to 60": 27}, "modes_that_carry_the_most_heat": [{"branch": 3, "at": "q = (0, 0, 1/9)", "equivalent_wavevectors": 2, "frequency_cm-1": 49, "speed_km_per_s": 6.8, "lifetime_ps": 38, "percent_of_heat": 5.7}, {"branch": 1, "at": "q = (1/7, 0, 1/9)", "equivalent_wavevectors": 4, "frequency_cm-1": 39, "speed_km_per_s": 3.5, "lifetime_ps": 39, "percent_of_heat": 3.1}, {"branch": 3, "at": "q = (0, 1/5, 0)", "equivalent_wavevectors": 2, "frequency_cm-1": 64, "speed_km_per_s": 6.8, "lifetime_ps": 13, "percent_of_heat": 2.8}, {"branch": 3, "at": "q = (1/7, 1/5, 0)", "equivalent_wavevectors": 4, "frequency_cm-1": 88, "speed_km_per_s": 6.7, "lifetime_ps": 8.8, "percent_of_heat": 2.8}, {"branch": 2, "at": "q = (1/7, 1/5, 1/9)", "equivalent_wavevectors": 8, "frequency_cm-1": 54, "speed_km_per_s": 3.6, "lifetime_ps": 16, "percent_of_heat": 2.6}, {"branch": 3, "at": "q = (1/7, 0, 0)", "equivalent_wavevectors": 2, "frequency_cm-1": 52, "speed_km_per_s": 6.3, "lifetime_ps": 16, "percent_of_heat": 2.5}, {"branch": 2, "at": "q = (1/7, 0, 0)", "equivalent_wavevectors": 2, "frequency_cm-1": 34, "speed_km_per_s": 4.1, "lifetime_ps": 36, "percent_of_heat": 2.5}, {"branch": 3, "at": "q = (0, 1/5, 1/9)", "equivalent_wavevectors": 4, "frequency_cm-1": 81, "speed_km_per_s": 6.6, "lifetime_ps": 7.9, "percent_of_heat": 2.5}], "heat_capacity_weighted_anharmonic_linewidth_percent_of_frequency": 1.9, "cubic_forces_at_classical_thermal_displacements_percent_of_harmonic": 15, "four_phonon_percent_of_heat_carrying_phonons_scattering": 5, "tunnelling_percent_of_conductivity": 9}, "ground_state": {"method": "r²SCAN+U", "program": "dft", "energy_above_hull_meV_per_atom": 7, "magnetic_order": "ferromagnetic"}, "notes_on_the_results": {"notes": ["The conductivity would be 5% higher without four-phonon scattering, and unchanged in the relaxation-time approximation.", "Our own correction for the longest sound waves, which phono3py's mesh samples poorly, gives 14% of the conductivity.", "Tunnelling isn't calculated again for the mean values without four-phonon scattering, with one isotope of each element and in grains, but is held at 0.50 W/(m K).", "By the fitted force constants, the lowest optical mode at Γ is 102 cm⁻¹, with 70% of its kinetic energy on Y and 23% on Mn; and the lowest mode of the waves that double the cell, at q = (0, 1/2, 0), is 86 cm⁻¹, moving the atoms mostly along c, with 54% of its kinetic energy on Y, 25% on Mn and 21% on O (15% on O2).", "A separate calculation of its harmonic spectrum, by frozen waves, found no imaginary mode at its own wavevectors.", "The remaining notes are on the crystal's structure and ground state.", "The crystal lies 7 meV per atom above another structure of this formula, a measured one (COD 2011820) in space group P6_3cm.", "The gap depends on the magnetic order: on the k-points of the final runs in r²SCAN+U, an order with opposed spins at +4.5 meV per Mn has a gap about 0.9 eV wider than the given order's."]}, "run_times": {"this_property": ["Drawing of randomly displaced supercells: 2 s on 4 vCPUs (Intel Xeon).", "r²SCAN+U single point, 74 runs (spin-polarised): from 32 s (60 atoms, 12 k-points) to 2.4 min (100 atoms, 18 k-points) on 16 vCPUs (AMD EPYC), summing to 76 min.", "PBEsol+U single point, 5 runs (20 atoms, spin-polarised): from 8 s (24 k-points, light settings) to 37 s (54 k-points) on 4 vCPUs, summing to 1.7 min.", "PBEsol+U single point (20 atoms, 192 k-points, spin-polarised): 12 s on 16 vCPUs (AMD EPYC).", "PBEsol+U search for the lowest filling of the orbitals, 2 runs (20 atoms, 18 k-points, spin-polarised, light settings): 9 to 12 s each on 4 vCPUs (AMD EPYC).", "PBEsol+U relaxation (20 atoms, 90 k-points, spin-polarised, 6 steps): 17 s on 16 vCPUs (AMD EPYC).", "PBEsol+U single point with band energies, 3 runs (20 atoms, 180 k-points, spin-polarised): from 12 s (bands at 15 k-points) to 22 s (bands at 128 k-points) on 16 vCPUs (AMD EPYC), summing to 46 s.", "PBEsol+U DFPT permittivity and Born charges with their ground state (20 atoms, 180 k-points, 720-point k-mesh for the field's response in a reduced basis, spin-polarised): 9.4 min on 16 vCPUs (AMD EPYC).", "phono3py and FourPhonon, phonon Boltzmann transport with three-phonon scattering and randomly sampled four-phonon processes, after a fit of force constants to given forces (20 atoms, 315 three-phonon q-points): 4.9 min on 16 vCPUs (AMD EPYC).", "Together these used 25 vCPU-hours."]}}